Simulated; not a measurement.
{"formula": "Mg2Ag4Zn", "space_group": "Cmmm", "property": "optical response and colour of a metal", "method": {"name": "r²SCAN", "program": "dft", "known_error": "In our tests on 21 metals, its reflectance near 633 nm missed the measured one by 4 percentage points in the median, but by 19 to 28 in copper, TiN and AuAl₂, and in an earlier test by 38 in VN."}, "notes": ["The spectrum is that of independent particles, without local fields or spin–orbit coupling. The free electrons' damping isn't calculated, but taken as 0.1 eV. The transitions between bands are smeared by 0.1 eV, and their lifetimes, which would smooth peaks and dips, are left out.", "A reflectance is a flat surface's at normal incidence, and the colour is that of its mirror reflection in daylight. They and ε are means over polarisations. The film is free-standing and has that mean ε, and the sunlight is AM1.5G. The sphere is far smaller than the wavelength, and a value for a range is a mean over photon energy.", "r²SCAN puts the filled d bands of Ag too high, so any transitions from them begin too low, in a true metal by some tenths of an eV.", "The lowest plasmon is taken as the first energy at which ε₁ rises through zero with an ε₂ under 2, or under 5 if that zero is sharp. The strongest peak of energy loss can lie far higher."], "structure": {"cell": {"a": 7.654, "b": 8.088, "c": 4.183}, "sites": [["Mg", "4g", 0.2044, 0, 0], ["Ag", "4f", 0.25, 0.25, 0.5], ["Ag", "4i", 0, 0.2898, 0], ["Zn", "2c", 0.5, 0, 0.5]], "relaxed_in": "r²SCAN", "starting_structure": "a calculated one from the Alexandria database"}, "values": {"unscreened_plasma_energy_of_free_electrons_eV": 6.93, "least_unscreened_plasma_energy_over_polarisations_eV": 5.83, "polarisation_of_plasmon_and_onset": "along c", "lowest_plasmon_eV": 7.76, "interband_onset_eV": null, "reflectance_percent": {"450 nm": 72, "550 nm": 71, "633 nm": 83, "650 nm": 85}, "permittivity_at_633_nm": {"ε1": -16, "ε2": 7.0}, "interband_ε2": {"0.5 eV": 95, "0.75 eV": 70, "1 eV": 31, "1.25 eV": 19, "1.5 eV": 13, "2 eV": 6.5, "3 eV": 5.3, "5 eV": 2.7}, "plasmonic_quality_−ε1/ε2_at_633_nm": 2.2, "colour_CIELAB": {"L*": 89, "a*": 5, "b*": 2, "C*": 6}, "sunlight_absorbed_by_an_opaque_piece_percent": 18, "daylight_through_a_10_nm_film_percent": 36, "width_of_hyperbolic_range_eV": 0.0, "absorption_of_a_small_sphere_in_water_um2_per_um3": {"400 to 700 nm": 20, "700 to 1350 nm": 1.6}, "mean_interband_ε2_from_800_to_2500_nm": 41}, "ground_state": {"method": "r²SCAN", "program": "dft", "energy_above_hull_meV_per_atom": 97, "magnetic_order": "none"}, "notes_on_the_results": {"notes": ["The free electrons' plasma energy is 6.93 eV (5.8 along a, 6.4 along b and 8.3 along c). The plasmon is given for light polarised along c, where the crystal conducts best. With the transitions between bands, the lowest plasmon lies at 7.76 eV, where that polarisation's ε₁ rises through zero and ε₂, with the free electrons' part, is 1.6. By axis, the lowest plasmons are: none under 8 eV along a, none under 8 eV along b and 7.76 eV along c.", "Up to 8 eV, the mean ε₂ of the transitions between bands has a local peak of 8.8 at 2.3 eV. For light polarised along c, the ε₂ of the transitions between bands is already over 1 at 0.3 eV, the lowest energy that is looked at, so no onset is given. A clear window, in which it stays under 1 just above the plasmon, is looked for only where the plasmon lies under 5 eV.", "At 633 nm, by axis, ε is −15 + 11i along a, −17 + 6.4i along b and −15 + 4.1i along c. Depending on the polarisation, it reflects 77% along a, 85% along b and 88% along c, a contrast of 10 points by the unrounded values.", "Between 0.5 and 5 eV, a small sphere of it in water absorbs with its most prominent peak at 4.18 eV, where its cross-section for each volume is 151 μm² per μm³ and ε is −3.0 + 2.5i for the polarisation that absorbs most. The sphere's plasmon needs ε₁ near −3.5 and a small ε₂.", "From 7.76 eV to 8 eV, the highest that is looked at, ε₁ is negative for one polarisation and positive for another. But to count as hyperbolic it has to be larger in size than ε₂ in both, and no such range is 0.05 eV wide. Within that stretch it comes nearest at 7.99 eV, where ε is −0.01 + 1.4i along a, −0.04 + 1.6i along b and 0.03 + 1.6i along c."]}, "run_times": {"this_property": ["r²SCAN single point with independent-particle optics (7 atoms, 448 k-points, 112-point k-mesh for the optics, 95 bands, k·p interpolation between the k-points): 74 s on 4 vCPUs (Intel Xeon)."]}}